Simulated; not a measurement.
{"material": "amorphous In₇₆Si₂₄ oxide", "nominal_atomic_percent": {"In": 29.01, "O": 61.83, "Si": 9.16}, "how_its_cells_were_made": "The learned potential PET-MAD-S 1.6 cooled 6 melts of about 99 atoms (starting temperature 3400 to 4100 K) at 75 to 90 K/ps, with its pressure corrected to DFT's, to 45% of their starting temperature, and then to 300 K in a few ps. VASP, in r²SCAN+rVV10 without spin, then relaxed each glass's atoms and volume at 0 K. Springs kept the hot anions from pairing. So fast a quench leaves more disorder than a real glass has, and the composition may really crystallise or unmix.", "cell": "Number 3 of 6. One cell's values scatter about the glass's.", "atoms_in_the_cell": {"In": 28, "O": 60, "Si": 9}, "structure": {"method": "A learned potential's quench, last relaxed in r²SCAN+rVV10 by our DFT code.", "cubic_cell_side_angstrom": 11.001, "positions_angstrom": {"In": [[10.47, 3.39, 8.63], [6.85, 5.9, 1.39], [2.17, 2.43, 6.28], [8.14, 5.56, 7.77], [7.68, 0.56, 3.86], [5.04, 9.56, 6.5], [3.1, 1.19, 1.74], [2.27, 0.21, 10.02], [0.5, 2.46, 0.43], [5.24, 1.85, 6.74], [0.4, 0.23, 4.51], [5.39, 0.02, 9.89], [7.2, 7.95, 4.32], [0.95, 5.96, 10.76], [3.76, 8.45, 1.18], [3.32, 4.84, 1.07], [6.14, 2.62, 1.06], [0.13, 0.24, 7.85], [8.69, 0.22, 10.61], [2.83, 8.04, 9.12], [10.61, 8.38, 8.9], [0.94, 7.41, 3.34], [5.08, 6.46, 6.81], [9.79, 2.95, 5.48], [6.95, 9.23, 1.16], [8.15, 0.06, 7.25], [1.19, 4.21, 3.28], [0.75, 5.93, 6.77]], "O": [[2.93, 6.95, 10.99], [8.93, 7.79, 5.32], [8.37, 3.9, 9.09], [8.51, 4.06, 4.45], [5.3, 4.59, 1.2], [1.34, 9.7, 8.87], [5.9, 3.85, 4.35], [9.55, 10.31, 8.94], [9.4, 1.98, 0.4], [6.71, 0.29, 0.51], [7.11, 6.04, 3.48], [3.39, 4.41, 3.5], [3.52, 2.63, 7.93], [1.44, 4.03, 7.64], [3.66, 5.26, 7.57], [9.95, 4.78, 7.02], [3.75, 9.56, 10.33], [10.39, 3.31, 2.31], [3.98, 10.29, 4.95], [2.13, 3.11, 1.6], [7.75, 2.04, 2.43], [5.63, 7.69, 1.57], [2.71, 8.5, 3.11], [7.96, 4.12, 1.14], [0.75, 1.68, 9.29], [3.91, 8.1, 7.46], [9.14, 9.64, 0.92], [4.19, 10.31, 2.21], [0.98, 5.85, 4.72], [6.93, 5.56, 6.05], [2.13, 0.18, 3.42], [7.59, 1.19, 8.95], [9.75, 1.86, 7.26], [1.48, 5.79, 1.87], [2.75, 4.37, 10.01], [6.6, 3.16, 7.44], [4.9, 0.14, 7.88], [3.92, 1.25, 10.79], [1.29, 0.54, 0.8], [10.74, 7.73, 10.9], [4.76, 2.2, 2.66], [0.03, 7.93, 6.83], [6.79, 9.15, 9.92], [6.04, 2.85, 10.05], [6.79, 0.62, 5.74], [6.4, 6.78, 8.46], [9.82, 10.19, 6.29], [8.72, 7.48, 8.65], [7.06, 9.2, 7.37], [1.43, 0.53, 6.31], [10.13, 7.57, 2.45], [0.21, 9.11, 4.48], [3.96, 2.41, 5.17], [9.6, 1.14, 4.34], [8.17, 7.34, 0.72], [1.12, 6.74, 8.78], [0.78, 2.86, 4.82], [10.9, 4.24, 10.46], [7.28, 9.67, 3.21], [5.45, 7.85, 5.32]], "Si": [[3.28, 10.01, 3.57], [8.93, 2.96, 1.7], [7.15, 4.85, 4.59], [7.15, 2.81, 8.92], [7.22, 8.2, 8.67], [2.97, 4.1, 8.45], [9.6, 8.06, 1.04], [10.17, 8.71, 5.68], [4.47, 3.28, 3.87]]}}, "density": {"method": "The volume that VASP's r²SCAN+rVV10 gave after the learned potential's quench.", "known_error": "It was 4% from the measured density (root mean square) in 45 oxide glasses and dense films.", "g_per_cm3": 5.52}, "thermal_conductivity": {"method": "Calculated by the harmonic theory of Allen and Feldman, in r²SCAN+rVV10 without spin, by our plane-wave PAW DFT code. That relaxed the cell's atoms again at its volume, to 0.003 eV/Å, and found its force constants by perturbation theory, at 500 eV and Γ. They were interpolated to 4×4×4 wavevectors, with the long-ranged forces of the Born charges. A mode's diffusivity sums its couplings to the others by the heat flux, and we gave that sum's delta function a Gaussian's standard deviation of 1.1 meV, which is four spacings of the lower half of the modes. The modes have Bose–Einstein statistics, and the structure is frozen at every temperature. Anharmonicity, the long free paths of sound waves, any electrons' heat and a film's interfaces are left out.", "known_error": "It usually reads low, and it failed its check on films. For about 55 bulk oxide glasses at room temperature, it gave a median 0.8 of the measured value, and 0.65 to 1.1 for eight in ten. About a quarter of those were measured as diffusivities, which we multiplied by our own heat capacities. For 19 oxide and nitride films the median was 0.8 too, but that range was 0.5 to 1.6, and it predicted the changes between one laboratory's films no better than assuming none. In–Zn and In–Ga–Zn oxides read 0.45 to 0.75, and no oxide of Hf or Zr could be checked. Other temperatures are nearly unchecked, and the cold values can be much lower still, as Si₃N₄'s was at 100 K.", "at_300_k_w_per_m_k": 0.584, "along_x_y_and_z_at_300_k_w_per_m_k": [0.566, 0.583, 0.602], "by_temperature_w_per_m_k": {"100 K": 0.355, "150 K": 0.449, "200 K": 0.511, "250 K": 0.554, "300 K": 0.584, "400 K": 0.62, "500 K": 0.641, "600 K": 0.654}}, "dielectric_response": {"method": "Perturbation theory in r²SCAN+rVV10 by our DFT code, on a shifted 2×2×2 mesh, with the ions' part from the harmonic modes at Γ. One soft mode can dominate that part in a cell.", "known_error": "These weren't themselves checked against measurements. In 356 oxide cells both constants were a median 2% above those of a method in VASP, whose static constant erred by about 25% against measured oxides. That one was 1.6 to 1.8 times too high for five of nine films with much La or Zr, and only 0.4 to 0.6 of the four highest measured constants, those of Nb₂O₅, SrTa₂O₆, LaLuO₃ and a bismuth borate.", "electronic_dielectric_constant": 3.61, "static_dielectric_constant": 10.8, "mean_born_charges_e": {"In": 3.18, "O": -1.97, "Si": 3.24}}, "run_times": ["r²SCAN+rVV10 relaxation, perturbation theory with a field and Allen–Feldman sums in our DFT code (97 atoms): 653 s on 16 vCPUs (AMD EPYC)."]}